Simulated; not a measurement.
{"formula": "CaAg2SiS4", "space_group": "I222", "property": "point defect", "of": {"defect": "Si vacancy"}, "method": {"name": "r²SCAN supercell at one k-point, searched from several starting structures in PBEsol, corrected for its size, and set against HSE06's band edges", "program": "VASP 6.6.1, with our DFT code for the band edges and the permittivity, and pydefect 0.10.1 for the correction"}, "notes": ["Charges from +2 to −4 were calculated, in a supercell of 48 atoms whose images lie 10.0 Å apart. There, at one mean-value k-point, away from Γ, VASP relaxed 45 defect structures with PBEsol, and then, with r²SCAN, the best at each charge that the defect held. A relaxation stops, often at its first step in the second functional, once it is predicted to gain under 4 meV more in the first or 8 meV in the second, and that gain is counted. One that runs out of steps may have up to 50 meV left. The size correction (after Kumagai and Oba) uses a static permittivity of 10.3 to 18.3 by axis.", "Only the nearest neighbours are listed, so longer bonds may be left out.", "The remaining notes are on the crystal's structure and ground state.", "r²SCAN puts Cu's and Ag's filled d levels too high, so such a compound's gap is typically 0.6 to 1.1 eV too narrow, and can close."], "caution": "Some of these results are doubtful; see the notes after them.", "values": {"stable_charges": null, "transition_levels": null, "formation_energy_with_fermi_level_at_valence_band_top_eV": null, "formation_energy_with_fermi_level_in_mid_gap_eV": null}, "structure": {"cell": {"a": 6.815, "b": 7.096, "c": 7.027}, "sites": [["Ag", "4g", 0, 0.2876, 0], ["Ca", "2b", 0.5, 0, 0], ["Si", "2c", 0, 0, 0.5], ["S", "8k", 0.1801, 0.1734, 0.3242]], "relaxed_in": "r²SCAN", "starting_structure": "a calculated one, made by putting other elements into a structure from the Materials Project or the Crystallography Open Database and relaxing it with the learned potential PET-OMat"}, "ground_state": {"method": "r²SCAN", "program": "our DFT code", "energy_above_hull_meV_per_atom": 32, "magnetic_order": "none"}, "notes_on_the_results": {"notes": ["The band edges are HSE06's, by our DFT code, 1.5 eV apart. Aligned by the mean electrostatic potential, HSE06's valence-band top lies 0.42 eV below r²SCAN's, and its conduction-band bottom 0.16 eV above r²SCAN's, whose gap is 0.89 eV with the supercell's settings. Unless it is said below, a deep level stays put while those edges move, so its depth changes by that edge's shift.", "The defect's levels aren't settled, since at a charge of 0, −3 and −4 the whole cell rearranged. Started from the same rearrangement, the perfect supercell falls by 0.12 eV in PBEsol, so at the search's rough settings the crystal itself isn't stable.", "The study goes on without counting those runs of the defect, so none of the numbers below is settled. That leaves no calculated state at a charge of −3 and −4, though one there may be stable. It may lie far lower, so any formation energy below may be far too high, and any charge beyond those that were calculated is a guess. Started from the distortion around one of the defect's states, the perfect supercell falls by 0.12 eV in PBEsol, and each state's energy may hold a gain of that kind. As the Fermi level rises through the gap, the defect's charge goes from 0 to −1, then −2. (0/−1) isn't settled: at a charge of 0, a state that holds its hole may be missing. (−1/−2) is shallow: no deeper state of its hole was found, and a hydrogen-like model with a calculated band mass of 0.41 free-electron masses binds it by roughly 0.11 eV. It isn't known whether the defect can turn positive.", "At a charge of −2, one Ag atom nearby moves 2.0 Å towards the site, and then has 3 S at 2.37 to 2.49 Å, and two S have formed a bond of 2.11 Å.", "Formation energy, not settled: 0.60 eV with the Fermi level in mid-gap (1.93 eV or less at the valence-band top and −0.87 eV at the conduction-band bottom), under the conditions of growth that favour the defect most, with a chemical potential, counted from the element at 0 K, of −2.32 eV for Si, in equilibrium with elemental S, solid Ag₁₀Si₃S₁₁ from the Materials Project and solid Ag₈SiS₆ from the Materials Project. Under the conditions that favour it least, it costs 1.05 eV more. Where the energy is below zero, the defect would form until it had moved the Fermi level. These energies put the crystal 32 meV per atom above its competing phases of other formulas, so it is taken as level with them, which narrows the chemical potentials' range or fixes them.", "At a charge of +2, +1, 0, −3 and −4 at least one starting structure didn't settle, or rearranged the whole cell, and is left out. At a charge of −2 or above, the vacancy's holes can bond the anions around it in many ways. So further starting structures brought those anions together, or moved one towards the empty site. The most promising new structures, if any, were also relaxed in r²SCAN, and count where it finds them clearly lower. A still lower one isn't ruled out.", "These further numbers aren't settled. States at a charge of 0, −3 and −4 aren't counted, since the whole cell rearranged. If they are counted, then by r²SCAN's own states, at +2, +1, 0, −1, −2, −3 and −4, (0/−2) lies 0.04 eV above the valence-band top, (−2/−4) lies 0.61 eV above the valence-band top, the metastable (0/−1) lies 0.73 eV above the valence-band top and the uncounted state at a charge of −3 misses being stable by 0.36 eV. A carrier in a wide orbital is counted from its band edge there, and moves with it from r²SCAN to HSE06. The energy of so spread a hole depends on the cell. At its one k-point, the perfect crystal's highest filled level lies 0.66 eV below the valence-band top. A rearranged cell's energy may include the 0.12 eV that the perfect supercell gains too. The formation energy in mid-gap is then 0.35 eV, under the conditions of growth that favour the defect most."], "on_the_method": {"known_error": "This sort of defect wasn't checked systematically, but donors' levels deeper than 0.1 eV were 0.4 eV from measured ones on average, and anion vacancies' 0.6 eV; formation energies were 0.5 eV off for Schottky and Frenkel pairs, nearly all in halides, and a like calculation of neutral oxygen vacancies was 0.8 eV off."}}, "run_times": {"this_property": ["Our DFT code, r²SCAN single point (8 atoms, 4×4×4 k-mesh): 6 s on 4 vCPUs (AMD EPYC 9R45).", "Our DFT code, HSE06 single point (8 atoms, 108 k-points): 38 s on 16 vCPUs (AMD EPYC).", "Our DFT code, r²SCAN single point with band energies (8 atoms, 108 k-points, bands at 4 k-points): 9 s on 4 vCPUs (AMD EPYC).", "Our DFT code, r²SCAN DFPT Γ-point phonons, permittivity and Born charges with their ground state (8 atoms, 5×5×5 k-mesh, further k-points of its own for the field's response): 46 s on 16 vCPUs (Intel Xeon).", "pydefect, finite-size charge corrections, 40 runs: 2 to 4 s each on 4 vCPUs, summing to 97 s.", "Its runs, timed or not, include those on the perfect crystal, and any on an element, but not those behind its hull of competing phases."]}}